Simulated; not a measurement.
{"formula": "C10H11ClN3O4P", "space_group": "P-1", "property": "spin–orbit splittings at the band edges", "method": {"name": "r²SCAN with spin–orbit coupling", "program": "dft", "known_error": "In our tests on 11 semiconductors with no atom heavier than tellurium, r²SCAN's split-off energies were typically 5% under the measured ones (in Carrier and Wei, arXiv:cond-mat/0403409), while its gaps are usually too narrow, and its spin splittings have had only one test against measurement (Sakano et al., arXiv:1205.3005)."}, "notes": ["The bands, and so the gap, were made self-consistent with spin–orbit coupling, with no atom moved.", "The crystal has an inversion, which with time reversal keeps every level twofold, so no band's spins are split.", "Coordinates of k are in the reciprocal axes of the conventional cell.", "The remaining notes are on the crystal's structure and ground state.", "In a crystal of molecules, the gap in r²SCAN+rVV10 was typically 35 to 45% narrower than by G₀W₀ in our tests."], "structure": {"cell": {"a": 5.58, "b": 8.869, "c": 13.491, "alpha": 107.01, "beta": 93.35, "gamma": 96.72}, "sites": [["C", "2i", 0.0116, 0.2458, 0.2618], ["C", "2i", 0.0167, 0.9783, 0.2718], ["C", "2i", 0.0969, 0.9159, 0.7676], ["C", "2i", 0.1284, 0.3244, 0.6047], ["C", "2i", 0.2277, 0.0255, 0.3385], ["C", "2i", 0.2244, 0.2951, 0.3298], ["C", "2i", 0.322, 0.4185, 0.0903], ["C", "2i", 0.3272, 0.1853, 0.3668], ["C", "2i", 0.3285, 0.9696, 0.835], ["C", "2i", 0.4218, 0.1373, 0.8669], ["H", "2i", 0.0611, 0.1458, 0.7507], ["H", "2i", 0.0738, 0.2122, 0.5436], ["H", "2i", 0.1747, 0.4201, 0.5706], ["H", "2i", 0.2067, 0.4436, 0.0307], ["H", "2i", 0.2574, 0.6998, 0.8208], ["H", "2i", 0.2775, 0.295, 0.0891], ["H", "2i", 0.2839, 0.3148, 0.6545], ["H", "2i", 0.3117, 0.9413, 0.3681], ["H", "2i", 0.3074, 0.4183, 0.3541], ["H", "2i", 0.3365, 0.2351, 0.8549], ["H", "2i", 0.5123, 0.4446, 0.08], ["P", "2i", 0.0235, 0.5308, 0.2207], ["O", "2i", 0.0786, 0.6444, 0.3364], ["O", "2i", 0.1384, 0.4139, 0.8473], ["O", "2i", 0.2922, 0.524, 0.193], ["O", "2i", 0.4455, 0.8747, 0.8624], ["N", "2i", 0.0957, 0.647, 0.7766], ["N", "2i", 0.176, 0.8021, 0.0397], ["N", "2i", 0.3627, 0.825, 0.0819], ["Cl", "2i", 0.4148, 0.7492, 0.5453]], "relaxed_in": "r²SCAN+rVV10", "starting_structure": "a measured one from the Crystallography Open Database"}, "values": {"r²SCAN_gap_without_the_coupling_eV": 2.82, "r²SCAN_gap_with_the_coupling_eV": 2.82, "valence_top_at": "zone-boundary point k = (0, 0, 0.5)", "conduction_bottom_at": "zone-boundary point k = (0.5, 0, −0.5)", "valence_spin_splitting_meV": 0, "valence_spin_splitting_coefficient_α_eV_Å": 0, "conduction_spin_splitting_meV": 0, "conduction_spin_splitting_coefficient_α_eV_Å": 0}, "ground_state": {"method": "r²SCAN+rVV10", "program": "dft", "energy_above_hull_meV_per_atom": 351, "magnetic_order": "none"}, "notes_on_the_results": {"notes": ["Without the coupling, neither edge is a threefold level that lies clear of the other bands, so no split-off energy is given.", "The remaining notes are on the crystal's structure and ground state.", "Its volume ends 8% smaller than in the measured structure from which it began. The calculation leaves out thermal and zero-point expansion."]}, "run_times": {"this_property": ["r²SCAN single point, 2 runs (60 atoms): 7 s (24 k-points) and 45 s (80 k-points) on 16 vCPUs.", "r²SCAN single point with band energies, 3 runs (60 atoms, 24 k-points): from 25 s (bands at 15 k-points) to 36 s (bands at 82 k-points) on 16 vCPUs (Intel Xeon), summing to 94 s.", "r²SCAN+SOC single point with band energies (60 atoms, 24 k-points, with a search for the band edges over many further k-points): 51 s on 16 vCPUs (Intel Xeon).", "Together these used 53 vCPU-minutes."]}}